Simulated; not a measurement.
{"formula": "Na2CoH5", "space_group": "P4/mmm", "property": "refractive index and optical absorption", "method": {"name": "r²SCAN by independent particles, moved to HSE06's gap, without excitons, local fields, phonons or spin–orbit coupling", "program": "dft"}, "notes": ["The onsets share the error of HSE06's gap. In our tests on eight compounds of Cr, Fe, Co or Ni without moments, HSE06's gap was always wider than the measured one, by 0.5 to 2.3 eV, about as much as it lay above plain r²SCAN's.", "The remaining notes are on the crystal's structure and ground state.", "r²SCAN puts the magnetic metals Cr, Fe and Co too low in energy beside many of their compounds, so this crystal's energy above the hull may be too high."], "caution": "Some of these results are doubtful; see the notes after them.", "values": {"refractive_index_at_long_wavelengths": 1.77, "electronic_permittivity": 3.15, "refractive_index_at_589_nm": 1.82, "refractive_index_at_589_nm_by_polarisation": {"across c": 1.82, "along c": 1.84}, "birefringence_at_long_wavelengths": 0.021, "birefringence_at_589_nm": 0.023, "abbe_number": 20, "onset_of_direct_absorption_at_1_per_μm_eV": 3.32, "onset_above_band_gap_eV": 0.61, "onset_of_direct_absorption_at_10_per_μm_eV": 5.75, "direct_absorption_at_589_nm_per_μm": 0, "efficiency_of_an_ideal_solar_cell_0.5_μm_thick_by_direct_absorption_percent": 2.6}, "structure": {"cell": {"a": 5.086, "c": 3.163}, "sites": [["Na", "2e", 0, 0.5, 0.5], ["Co", "1a", 0, 0, 0], ["H", "1b", 0, 0, 0.5], ["H", "4j", 0.2142, 0.2142, 0]], "relaxed_in": "r²SCAN", "starting_structure": "a calculated one, made by putting other elements into a structure from the Materials Project or the Crystallography Open Database and relaxing it with the learned potential PET-OMat"}, "ground_state": {"method": "r²SCAN", "program": "dft", "energy_above_hull_meV_per_atom": 25, "magnetic_order": "none"}, "notes_on_the_results": {"notes": ["The shift to HSE06's gap, of 1.66 eV, is probably set by d or f levels. It would then be false for the other transitions, and this spectrum far from the real one.", "Every transition is moved up by 1.66 eV, which makes the least direct gap 2.80 eV, as in HSE06. The band gap in HSE06 is 2.71 eV, and without phonons nothing is absorbed between the two.", "The transition across r²SCAN's least direct gap, at Z, is forbidden or nearly so: its Kane energy 2|p|²/m is under 0.01 eV. The first transition at that point whose mean Kane energy is 1 eV or more lies 3.04 eV higher.", "Direct absorption that is under 1 per μm, but can still matter in a thick piece, begins at the least direct gap of 2.80 eV.", "Some polarisation reaches 1 per μm at 3.31 eV, and at 3.46 eV all of them do, a spread of 0.15 eV. By axis, it is first reached at 3.31 eV across c and 3.46 eV along c.", "Up to 10 eV, the mean ε₂, smoothed by 0.1 eV, has peaks of 6.3 at 5.9 eV and 6.2 at 6.9 eV.", "Sunlight (AM1.5G) offers 3.9 mA/cm² above the band gap of 2.71 eV, of which a film 500 nm thick on a mirror, with no reflection at its front, absorbs 1.2 by direct transitions. With only the radiative loss of a perfect absorber with that gap, a film's efficiency would be 2.6%. That is as uncertain as the absorption near the edge.", "The shift exceeds the gap that it corrects, so the strength of the absorption near the edge is uncertain.", "If this gap lies between the filled and the empty d levels of Co, HSE06 may overstate it, since in pyrite it sets such levels over 1 eV farther apart than GW does (Zhang and Jiang, 2021, Front. Chem. 9, 747972). The onsets would then be too high, and the index too low.", "The remaining notes are on the crystal's structure and ground state.", "At its size, the gap in r²SCAN is typically 20 to 40% too narrow, by our tests, and can be under half the real one."], "on_the_method": {"known_error": "In our test on pyrite, in which so large a shift was set by d levels, this method put the edge of absorption over 1 eV too high."}}, "run_times": {"this_property": ["HSE06 single point with band energies (8 atoms, 250 k-points, bands at 4 k-points): 10 s on 16 vCPUs (Intel Xeon).", "r²SCAN single point with independent-particle optics (8 atoms, 192 k-points, 96-point k-mesh for the optics, 46 bands, k·p interpolation between the k-points): 26 s on 4 vCPUs (Intel Xeon).", "r²SCAN single point with independent-particle optics (8 atoms, 192 k-points, 1 k-point for the optics, 16 empty bands): 6 s on 4 vCPUs (Intel Xeon).", "Together these used 4.8 vCPU-minutes."]}}